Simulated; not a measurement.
{"formula": "Mg3Au4In", "space_group": "P4/mmm", "property": "Mössbauer parameters", "of": {"nucleus": "197Au"}, "method": {"name": "r²SCAN", "program": "dft", "known_error": "Those of linear gold(I) were 11 to 38% too small, and those of square-planar gold(III) up to 1.9 mm/s off, most of all where the measured one is near zero."}, "notes": ["Spin–orbit coupling is left out, which can move the gradients at and beside Au and In. In our tests it moved some heavy elements' by next to nothing, and Bi's in Bi₂Se₃ by over half.", "The line was fitted to shifts from −1.47 to +2.45 mm/s, so one outside that range may be further off."], "values": {"sites": {"Au": {"isomer_shift_mm_per_s": null, "quadrupole_splitting_mm_per_s": 0.14, "Vzz_1e21_V_per_m2": 1.34, "asymmetry": 0.27, "Vzz_axis": "at right angles to c"}}}, "structure": {"cell": {"a": 4.657, "c": 6.664}, "sites": [["Mg", "1a", 0, 0, 0], ["Mg", "1b", 0, 0, 0.5], ["Mg", "1c", 0.5, 0.5, 0], ["Au", "4i", 0, 0.5, 0.2393], ["In", "1d", 0.5, 0.5, 0.5]], "relaxed_in": "r²SCAN", "starting_structure": "a calculated one from the Alexandria database"}, "ground_state": {"method": "r²SCAN", "program": "dft", "energy_above_hull_meV_per_atom": 15, "magnetic_order": "none"}, "notes_on_the_results": {"notes": ["The parameters are for atoms at rest. Velocities are for the γ ray of 77.3 keV. The splitting has the sign of eQVzz, for the ground level's tabulated quadrupole moment Q of +547 mb (Stone, IAEA, INDC(NDS)-0833, 2021).", "At Au the isomer shift comes out as +3.83 mm/s.", "At Au, a coarser mesh of k-points changes the quadrupole splitting by 0.03 mm/s.", "By Löwdin's projections in the DFT code, Au's d orbitals hold 9.79 electrons, and dxy + dx²−y² − (dxz + dyz)/2 − dz² is −0.02, with z along the axis of Vzz. These counts move charge from anions to cations, so they compare only between sites with like neighbours, and to about 0.03 electron. A positive imbalance makes Vzz more positive, but uneven p orbitals, which aren't counted, often outweigh it.", "The isomer shift is against a source in Pt, from the density at the nucleus by a straight line that is fitted to the measured shifts of 12 sites. It misses those by nearly a fifth of their range, so the shift isn't given as a value."]}, "run_times": {"this_property": ["r²SCAN single point with electric field gradients (8 atoms, 2,704 k-points): 1.9 min on 4 vCPUs (Intel Xeon).", "r²SCAN single point with electric field gradients on a coarser k-mesh as a check (8 atoms, 1,280 k-points): 44 s on 4 vCPUs (Intel Xeon).", "r²SCAN single point (8 atoms, 640 k-points): 25 s on 4 vCPUs (AMD EPYC).", "Together these used 12 vCPU-minutes."]}}